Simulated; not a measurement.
{"formula": "TiCoSn", "space_group": "F-43m", "property": "relaxed structure and ground state", "method": {"name": "PBEsol", "program": "dft", "in_general": "The crystal is relaxed with density functional theory in a plane-wave PAW code, using PBEsol, a GGA functional, with spin. DFT starts from a learned potential's guess (PET-MAD or PET-OMat) where that lies near the starting structure, and from the starting structure too where the guess goes far. A few collinear magnetic orders are tried wherever a moment survives, and the relaxation keeps the starting symmetry unless such an order lowers it. All this is at 0 K, for perfectly ordered crystals, without zero-point energy, spin–orbit coupling, a Hubbard U or long-range dispersion forces."}, "caution": "Some of these results are doubtful; see the notes after them.", "values": {"volume_Å3_per_atom": 16.88, "density_g_per_cm3": 7.39, "formation_energy_eV_per_atom": -0.359, "band_gap_eV": 0.0, "magnetic_order": "ferromagnetic", "net_spin_moment_μB_per_formula_unit": 0.66, "largest_atomic_spin_moment_μB": 0.27}, "structure": {"cell": {"a": 5.873}, "sites": [["Ti", "4a", 0, 0, 0], ["Co", "4c", 0.25, 0.25, 0.25], ["Sn", "4b", 0.5, 0.5, 0.5]], "relaxed_in": "PBEsol", "starting_structure": "a calculated one from the Materials Project", "before_relaxation": {"space_group": "F-43m", "cell": {"a": 5.951}, "sites": [["Ti", "4a", 0, 0, 0], ["Co", "4c", 0.25, 0.25, 0.25], ["Sn", "4b", 0.5, 0.5, 0.5]]}}, "notes_on_the_results": {"notes": ["Relaxed TiCoSn: space group F-43m, 3 atoms in the primitive cell, 16.88 Å³ per atom, 7.39 g/cm³", "Neighbours: Ti has 4 Co at 2.54 Å and 6 Sn at 2.94 Å. Co has 4 Ti at 2.54 Å and 4 Sn at 2.54 Å. Sn has 4 Co at 2.54 Å and 6 Ti at 2.94 Å.", "Formation energy: −0.359 eV per atom, from ω-Ti (space group P6/mmm; PBEsol puts this form 14 meV per atom lower than hcp Ti), ferromagnetic hcp Co (space group P6_3/mmc) and white Sn (space group I4_1/amd; PBEsol puts this form 26 meV per atom lower than grey Sn).", "Magnetism: undecided, since the lowest states are too close to rank with confidence. One has no moments, and the results here are for another, which is ferromagnetic, with a net moment of 0.66 μB per formula unit (μ₀M = 0.151 T). The moments within atomic spheres, whose radii are about 0.4 of each atom's shortest bond and so grow with it, are Ti 0.21, Co 0.27 μB. DFT often gives a metal weak moments that the real one lacks, so these may not be real.", "This is the lowest state found from six collinear starts. On the structure relaxed from parallel spins, rougher runs with fewer k-points give the states these energies in meV per Ti or Co atom: parallel, 0; no moments, +4.4. With each relaxed and with the full k-points, the best other state lies 2.1 meV per Ti or Co atom higher.", "Band gap (PBEsol): none, so it is a metal. The density of states at the Fermi level, averaged over about 0.1 eV, is 1.82 per eV per atom. Its spin polarisation is 29%, in favour of the minority spin. It isn't a half-metal: the majority spin has a gap of 0.87 eV, but the Fermi level lies 0.15 eV below it."]}, "run_times": {"this_calculation": ["The learned potential PET-OMat, first guess at the structure, which DFT may not use (3 atoms): 9 s on 4 vCPUs (AMD EPYC).", "PBEsol single point, 8 runs: from 5 s (3 atoms, 6×6×6 k-mesh, spin-polarised) to 18 s (6 atoms, 432 k-points, spin-polarised, light settings) on 4 vCPUs (Intel Xeon), summing to 72 s.", "PBEsol relaxation, 3 runs (3 atoms): from 9 s (9×9×9 k-mesh, spin-polarised, 4 steps) to 25 s (16×16×16 k-mesh, spin-polarised, 4 steps) on 4 vCPUs (Intel Xeon), summing to 56 s.", "PBEsol single point with band energies, 3 runs (3 atoms, 16×16×16 k-mesh, spin-polarised): from 23 s (bands at 19 k-points) to 28 s (bands at 145 k-points) on 4 vCPUs (Intel Xeon), summing to 76 s.", "Together these used 14 vCPU-minutes."]}}